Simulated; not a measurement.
{"formula": "CuNi2SbO6", "space_group": "P1", "property": "orbital make-up of the electronic states", "method": {"name": "r²SCAN+U (U = 3 eV on Cu and 2.4 eV on Ni), with Löwdin's projections of the states", "program": "our DFT code", "known_error": "In our tests on eleven compounds of Cr to Ni, VASP's U, which acts on other orbitals than our DFT code's, gave the d states 1 to 9 points more of the valence edge, in one made the lowest empty state another band's, and moved the d states' centre up by up to 0.4 eV and the anion's p down by up to 0.6 in the five where those were compared, while another choice of orbitals often changes a share by 10 to 60% of itself."}, "notes": ["Our DFT code projects the states on free atoms' orbitals, made orthogonal by Löwdin's method, and our own script averages over energy, so counts and shares are approximate.", "A shell's centre is the mean energy of the middle 80% of its filled states, over all its element's atoms, and its marks are the means around their 10% and 90% points. Its count includes its share of the bonds, so a formally empty shell has one too.", "What a shell has below the lowest energy that is counted, as in the 2s bands of N, O and F, is left out, so its count can be short.", "Energies are from the valence-band top, and states are counted down to −12 eV, or −17 for Sb 5s. A shell may have gaps between its marks, so its centre is a mean and needn't be a level. Weight in a distant band can pull a mark far out, and the centre too.", "The U lowers the filled states of the shell that it acts on and raises the empty ones, so these figures depend on its size.", "The shares of the highest filled and the lowest empty state are means over any states that are degenerate with them. Those within 0.3 eV can differ, since a flatter band nearby can outweigh that state.", "The rest of the states lies in shells that aren't named, such as most elements' outer s, or in no orbital, as between the atoms. Most metals' empty p shells aren't projected on, so their neighbours' counts and shares take in part of that weight.", "These states are calculated without spin–orbit coupling, which would split Sb 5p.", "The remaining notes are on the crystal's structure and ground state.", "In our tests on ten oxides and oxychlorides of divalent Cu, the gap in r²SCAN with a U missed measured ones by 0.4 eV on average, and was from 1.0 too narrow to 0.4 too wide.", "r²SCAN+U can choose the wrong magnetic order, or give one to a crystal that really has none.", "Where Cu is beyond divalent, the gap and the moments can be false: r²SCAN with a U gave both to LaCuO₃, whose films are paramagnetic metals (Wang et al., arXiv:2504.07369, 2025)."], "caution": "The crystal's structure or ground state is in some doubt; see the notes after the results.", "structure": {"cell": {"a": 4.976, "b": 5.105, "c": 5.316, "alpha": 63.09, "beta": 89.31, "gamma": 62.56}, "sites": [["Cu", "1a", 0, 0, 0], ["Ni", "1a", 0.2027, 0.5826, 0.6089], ["Ni", "1a", 0.7099, 0.5811, 0.1101], ["Sb", "1a", 0.5054, 0.9857, 0.5131], ["O", "1a", 0.1154, 0.0848, 0.3098], ["O", "1a", 0.3024, 0.0979, 0.8062], ["O", "1a", 0.4542, 0.4391, 0.3394], ["O", "1a", 0.582, 0.5157, 0.8107], ["O", "1a", 0.8036, 0.7782, 0.314], ["O", "1a", 0.9048, 0.7785, 0.8183]], "relaxed_in": "r²SCAN+U (U = 3 eV on Cu and 2.4 eV on Ni)", "starting_structure": "a calculated one from the Alexandria database"}, "values": {"filled_shells": {"Cu 3d": {"electrons_per_atom": 9.2, "centre_eV": -3.42, "lower_mark_eV": -5.7, "upper_mark_eV": -1.4}, "Ni 3d": {"electrons_per_atom": 8.1, "centre_eV": -3.16, "lower_mark_eV": -5.7, "upper_mark_eV": -1.2}, "Sb 5s": {"electrons_per_atom": 0.7, "centre_eV": -8.47, "lower_mark_eV": -9.0, "upper_mark_eV": -4.0}, "Sb 5p": {"electrons_per_atom": 1.0, "centre_eV": -5.3, "lower_mark_eV": -6.7, "upper_mark_eV": -2.3}, "O 2p": {"electrons_per_atom": 5.1, "centre_eV": -3.35, "lower_mark_eV": -6.4, "upper_mark_eV": -0.9}}, "shares_within_0.3_eV_of_the_valence_band_top_percent": {"O 2p": 64, "Ni 3d": 19, "Cu 3d": 13, "the rest": 3}, "shares_within_0.3_eV_of_the_conduction_band_bottom_percent": {"O 2p": 61, "Ni 3d": 32, "Cu 3d": 2, "Sb 5p": 1, "the rest": 4}, "shares_of_the_highest_filled_state_percent": {"O 2p": 66, "Ni 3d": 20, "Cu 3d": 11, "the rest": 2}, "shares_of_the_lowest_empty_state_percent": {"O 2p": 59, "Ni 3d": 33, "Cu 3d": 4, "the rest": 4}}, "ground_state": {"method": "r²SCAN+U", "program": "our DFT code", "energy_above_hull_meV_per_atom": 74, "magnetic_order": "antiferromagnetic"}, "notes_on_the_results": {"notes": ["The remaining notes are on the crystal's structure and ground state.", "The electrons with a U may settle in several states, and this is the lowest that a search found in this cell."]}, "run_times": {"this_property": ["Our DFT code, r²SCAN+U single point with density of states (20 atoms, 144 k-points, 847-point k-mesh for the density of states, spin-polarised): 3.6 min on 16 vCPUs (AMD EPYC)."]}}